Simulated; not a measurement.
{"formula": "Ni2Pd5Cu", "space_group": "I4/mmm", "property": "relaxed structure and formation energy", "method": {"name": "r²SCAN", "program": "dft", "known_error": "On magnetic metals in our tests, it missed measured formation enthalpies by 0.08 eV per atom and volumes by 2% on average. Its competing phases and elements may have used any of our builds. Put on one zero, their energies agreed within 0.13 meV per atom in nine of ten, but about one magnetic run in fifty ended in another state."}, "notes": ["A learned potential took the relaxation's first steps, and DFT finished it. No distortion of lower symmetry was looked for, except any that an order of spins or orbitals brings, so the crystal may be unstable against one.", "The hull is built from a list of measured and predicted phases of these elements, in the same method. Most of those were relaxed by a learned potential and then loosely by DFT, which in a few left the potential's cell as it was.", "In our tests the cohesive energies of 22 transition metals missed by 0.4 eV per atom on average, and a compound carries its elements' errors in proportion.", "The states at the Fermi level are averaged over about 0.1 eV.", "A label such as Pd1 counts that element's sites, in the structure's order.", "The formation energy is relative to ferromagnetic fcc Ni, fcc Pd (ferromagnetic in r²SCAN, unlike the real metal; the moments lower that metal by about 10 meV per Pd atom) and fcc Cu.", "Our list of phases has no other structure of this formula, so none was compared.", "r²SCAN can give a metal moments that are too large, or that the real one lacks, and can choose the wrong order."], "caution": "Some of these results are doubtful; see the notes after them.", "structure": {"cell": {"a": 6.244, "c": 5.653}, "sites": [["Ni", "4c", 0, 0.5, 0], ["Pd", "2a", 0, 0, 0], ["Pd", "8f", 0.25, 0.25, 0.25], ["Cu", "2b", 0, 0, 0.5]], "relaxed_in": "r²SCAN", "before_relaxation": {"source": "a calculated one from the Alexandria database", "space_group": "I4/mmm", "cell": {"a": 6.277, "c": 5.725}, "sites": [["Ni", "4c", 0, 0.5, 0], ["Pd", "2a", 0, 0, 0], ["Pd", "8f", 0.25, 0.25, 0.25], ["Cu", "2b", 0, 0, 0.5]]}}, "values": {"formation_energy_eV_per_atom": 0.047, "energy_above_hull_meV_per_atom": 93, "cohesive_energy_eV_per_atom": 4.17, "band_gap_eV": 0.0, "states_at_fermi_level_per_eV_per_atom": 0.71, "unenhanced_sommerfeld_coefficient_mJ_per_K2_per_mol_of_atoms": 1.68, "density_g_per_cm3": 10.75, "volume_Å3_per_atom": 13.77, "magnetic_order": "antiferromagnetic", "kind_of_order_is_decided_in_this_method": false, "net_moment_μB_per_formula_unit": 0.0, "dimensions_of_bonding": 3, "is_polar": false, "nearest_neighbours_Å": {"Ni–Pd": 2.62, "Pd–Cu": 2.62, "Pd–Pd": 2.62}, "neighbours": {"Ni": "8 Pd at 2.62 Å and 2 Ni at 2.83 Å", "Pd1": "8 Pd at 2.62 Å and 2 Cu at 2.83 Å", "Pd2": "4 Pd (2 at 2.62 and 2 at 2.83 Å), 4 Ni at 2.62 Å and 2 Cu at 2.62 Å", "Cu": "10 Pd (8 at 2.62 and 2 at 2.83 Å)"}, "shortest_distances_of_other_pairs_Å": {"Ni–Cu": 3.12}, "lowest_mixture_of_other_formulas": [{"formula": "NiPd3", "space_group": "P4/mmm", "share_of_atoms": 0.667, "formation_energy_eV_per_atom": -0.023, "structure_is_by_analogy": true}, {"formula": "PdCu", "space_group": "Pm-3m", "share_of_atoms": 0.25, "formation_energy_eV_per_atom": -0.124, "structure_is_from": "the Materials Project"}, {"formula": "Ni", "share_of_atoms": 0.083}], "energy_above_that_mixture_meV_per_atom": 93}, "notes_on_the_results": {"notes": ["The magnetic order is undecided, since the lowest states are too close to rank with confidence.", "In its magnetic order, a distortion strains the crystal by up to 0.2%, which is averaged out in the structure that is given."]}, "run_times": {"relaxation_and_ground_state": ["The learned potential PET-OMat, first guess at the structure, which DFT may not use (8 atoms): 8 s on 4 vCPUs (Intel Xeon).", "r²SCAN single point, 7 runs (8 atoms): from 9 s (7×7×7 k-mesh, light settings) to 40 s (768 k-points, spin-polarised) on 4 vCPUs, summing to 2.2 min.", "r²SCAN single point, 8 runs (spin-polarised): from 13 s (16 atoms, 144 k-points, light settings) to 77 s (32 atoms, 96 k-points, light settings) on 16 vCPUs (AMD EPYC), summing to 4.8 min.", "r²SCAN relaxation, 3 runs (spin-polarised): from 11 s (8 atoms, 7×7×7 k-mesh, 6 steps) to 52 s (16 atoms, 180 k-points, 6 steps) on 16 vCPUs (AMD EPYC), summing to 99 s.", "r²SCAN single point, 3 runs (spin-polarised, light settings): from 60 s (8 atoms, 7×7×7 k-mesh) to 2.1 min (16 atoms, 144 k-points) on 4 vCPUs, summing to 4.6 min.", "r²SCAN single point with band energies (16 atoms, 384 k-points, bands at 193 k-points, spin-polarised): 91 s on 16 vCPUs (AMD EPYC).", "Together these used 2.6 vCPU-hours."]}}